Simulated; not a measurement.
{"formula": "Sm2O3", "space_group": "C2/m", "property": "the band gap in the modified Becke–Johnson potential, a semilocal stand-in for a hybrid", "method": {"name": "the mBJ potential, starting from the crystal as relaxed in r²SCAN", "program": "VASP 6.6.1", "run_in": "mBJ", "in_general": "Tran and Blaha's potential (2009) is made for gaps. It is self-consistent on the ground state's structure and magnetic order, without spin–orbit coupling. In our tests against measured gaps, it erred by 0.2 eV without bias for 29 common s–p semiconductors, where r²SCAN was 0.55 too low. mBJ averaged 0.7 too low for wide-gap insulators, 0.4 for empty d shells and 1.3 for copper(I). Open d shells can be far off. VASP gives the potential and its levels, and our own scripts find the band edges.", "caveats": ["The authors of mBJ fitted its two parameters to the measured band gaps of 23 solids, and this crystal may have been among them.", "Our PAW files hold the 4f electrons of Sm in the core, as those of a trivalent ion, so its 4f moments and levels are left out unless a method treats that shell by name."]}, "values": {"band_gap_in_mBJ_in_eV": 5.29, "excess_of_the_least_direct_gap_over_the_band_gap_in_mBJ_in_eV": 0.12}, "structure": {"cell": {"a": 14.233, "b": 3.614, "c": 8.856, "beta": 99.92}, "sites": [["Sm", "4i", 0.1348, 0, 0.4879], ["Sm", "4i", 0.1904, 0, 0.1377], ["Sm", "4i", 0.4663, 0, 0.188], ["O", "2a", 0, 0, 0], ["O", "4i", 0.027, 0, 0.6558], ["O", "4i", 0.2963, 0, 0.3744], ["O", "4i", 0.3248, 0, 0.0279], ["O", "4i", 0.3712, 0, 0.7155]], "relaxed_in": "r²SCAN", "starting_structure": "a measured one from the Crystallography Open Database"}, "notes_on_the_results": {"notes": ["Band gap in mBJ, by VASP, on the structure that r²SCAN gave: 5.29 eV, indirect, from Γ to the zone-boundary point k = (1, 0, 0). The least direct gap is 5.41 eV, at the zone-boundary point k = (1, 0, 0). Here k is in the reciprocal axes of the conventional cell.", "The potential's strength c, which follows from the cell's mean of |∇ρ|/ρ, is 1.39. Becke and Johnson's own potential has c = 1.", "Band gap in r²SCAN itself, by our DFT code in the ground state: 4.28 eV, indirect, from Γ to the zone-boundary point k = (1, 0, 0)."]}, "run_times": {"this_calculation": ["VASP, mBJ ground state and band-edge search (15 atoms, 60 k-points): 3.3 min on 16 vCPUs (AMD EPYC)."]}}